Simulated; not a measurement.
{"formula": "NiRh4ZnIn2", "space_group": "P4/mmm", "property": "optical response and colour of a metal", "method": {"name": "r²SCAN", "program": "dft", "known_error": "In our tests on 21 metals, its reflectance near 633 nm missed the measured one by 4 percentage points in the median, but by 19 to 28 in copper, TiN and AuAl₂, and in an earlier test by 38 in VN."}, "notes": ["The spectrum is that of independent particles, without local fields or spin–orbit coupling. The free electrons' damping isn't calculated, but taken as 0.1 eV. The transitions between bands are smeared by 0.1 eV, and their lifetimes, which would smooth peaks and dips, are left out.", "A reflectance is a flat surface's at normal incidence, and the colour is that of its mirror reflection in daylight. They and ε are means over polarisations. The film is free-standing and has that mean ε, and the sunlight is AM1.5G. The sphere is far smaller than the wavelength, and a value for a range is a mean over photon energy.", "These are the figures of the magnetic order that is given, and can change much with that order. The plasma energy and colour can be far off if the moments are false.", "The lowest plasmon is taken as the first energy at which ε₁ rises through zero with an ε₂ under 2, or under 5 if that zero is sharp. The strongest peak of energy loss can lie far higher. Over 8 eV ε₁ often grazes zero, so the plasmon can be many eV wide, and another zero could have counted. Its energy hasn't been tested against measurement.", "The remaining notes are on the crystal's structure and ground state.", "r²SCAN can give a metal moments that are too large, or that the real one lacks, and can choose the wrong order."], "structure": {"cell": {"a": 4.368, "c": 6.172}, "sites": [["Ni", "1a", 0, 0, 0], ["Rh", "4i", 0, 0.5, 0.247], ["Zn", "1d", 0.5, 0.5, 0.5], ["In", "1b", 0, 0, 0.5], ["In", "1c", 0.5, 0.5, 0]], "relaxed_in": "r²SCAN", "starting_structure": "a calculated one from the Open Quantum Materials Database"}, "values": {"unscreened_plasma_energy_of_free_electrons_eV": 4.24, "least_unscreened_plasma_energy_over_polarisations_eV": 4.14, "polarisation_of_plasmon_and_onset": "none, as they are those of the mean ε", "lowest_plasmon_eV": 17.44, "interband_onset_eV": null, "reflectance_percent": {"450 nm": 56, "550 nm": 57, "633 nm": 59, "650 nm": 59}, "permittivity_at_633_nm": {"ε1": -3.6, "ε2": 24}, "interband_ε2": {"0.5 eV": 29, "0.75 eV": 38, "1 eV": 37, "1.25 eV": 35, "1.5 eV": 29, "2 eV": 23, "3 eV": 11, "5 eV": 5.0}, "plasmonic_quality_−ε1/ε2_at_633_nm": 0.15, "colour_CIELAB": {"L*": 81, "a*": 1, "b*": 2, "C*": 2}, "sunlight_absorbed_by_an_opaque_piece_percent": 40, "daylight_through_a_10_nm_film_percent": 22, "width_of_hyperbolic_range_eV": 0.0, "absorption_of_a_small_sphere_in_water_um2_per_um3": {"400 to 700 nm": 17, "700 to 1350 nm": 4.5}, "mean_interband_ε2_from_800_to_2500_nm": 35}, "ground_state": {"method": "r²SCAN", "program": "dft", "energy_above_hull_meV_per_atom": 40, "magnetic_order": "ferromagnetic"}, "notes_on_the_results": {"notes": ["The free electrons' plasma energy is 4.24 eV (4.3 across c and 4.1 along c). The mean ε₁ first rises through zero at 0.66 eV, but with an ε₂ of 36 that is too damped to count as a plasmon. The lowest zero that is sharp, or has little loss, is the plasmon at 17.44 eV.", "Up to 8 eV, the mean ε₂ of the transitions between bands has local peaks of 43 at 0.9 eV and 7.2 at 5.6 eV. It is already over 1 at 0.3 eV, the lowest energy that is looked at, so no onset is given. A clear window, in which it stays under 1 just above the plasmon, is looked for only where the plasmon lies under 5 eV.", "Between 0.5 and 5 eV, a small sphere of it in water absorbs with its most prominent peak at 4.44 eV, where its cross-section for each volume is 65 μm² per μm³ and ε is −0.37 + 5.4i. The sphere's plasmon needs ε₁ near −3.5 and a small ε₂.", "From 0.81 eV to 0.99 eV, ε₁ is negative for one polarisation and positive for another, and that is the widest of several such stretches. But to count as hyperbolic it has to be larger in size than ε₂ in both, and no such range is 0.05 eV wide. Within that stretch it comes nearest at 0.88 eV, where ε is 8.1 + 45i across c and −8.9 + 48i along c."]}, "run_times": {"this_property": ["r²SCAN single point with independent-particle optics (8 atoms, 784 k-points, 196-point k-mesh for the optics, 128 bands, k·p interpolation between the k-points, spin-polarised): 2.6 min on 4 vCPUs (AMD EPYC)."]}}